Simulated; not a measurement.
{"formula": "NaMg(SO4)F·2H2O", "space_group": "P2_1/m", "property": "spin–orbit splittings at the band edges", "method": {"name": "r²SCAN with spin–orbit coupling", "program": "dft", "known_error": "In our tests on 11 semiconductors with no atom heavier than tellurium, r²SCAN's split-off energies were typically 5% under the measured ones (in Carrier and Wei, arXiv:cond-mat/0403409), while its gaps are usually too narrow, and its spin splittings have had only one test against measurement (Sakano et al., arXiv:1205.3005)."}, "notes": ["The bands, and so the gap, were made self-consistent with spin–orbit coupling, with no atom moved.", "The crystal has an inversion, which with time reversal keeps every level twofold, so no band's spins are split.", "Coordinates of k are in the reciprocal axes of the conventional cell.", "The remaining notes are on the crystal's structure and ground state.", "The gap in r²SCAN is typically 20 to 30% too narrow, by our tests."], "values": {"r²SCAN_gap_without_the_coupling_eV": 6.0, "r²SCAN_gap_with_the_coupling_eV": 6.0, "valence_top_at": "zone-boundary point k = (0, 0, 0.5)", "conduction_bottom_at": "Γ", "valence_spin_splitting_meV": 0, "valence_spin_splitting_coefficient_α_eV_Å": 0, "conduction_spin_splitting_meV": 0, "conduction_spin_splitting_coefficient_α_eV_Å": 0}, "structure": {"cell": {"a": 5.687, "b": 7.201, "c": 7.171, "beta": 113.2}, "sites": [["Na", "2e", 0.37, 0.25, 0.8051], ["Mg", "2a", 0, 0, 0], ["H", "4f", 0.3006, 0.5942, 0.3748], ["H", "4f", 0.4277, 0.0708, 0.3071], ["S", "2e", 0.8518, 0.25, 0.3072], ["O", "2e", 0.1123, 0.25, 0.4599], ["O", "2e", 0.6636, 0.25, 0.4077], ["O", "4f", 0.2019, 0.5825, 0.8245], ["O", "4f", 0.33, 0.5441, 0.2595], ["F", "2e", 0.118, 0.25, 0.9823]], "relaxed_in": "r²SCAN", "starting_structure": "a measured one from the Crystallography Open Database"}, "ground_state": {"method": "r²SCAN", "program": "dft", "energy_above_hull_meV_per_atom": 0, "magnetic_order": "none"}, "notes_on_the_results": {"notes": ["Without the coupling, neither edge is a threefold level that lies clear of the other bands, so no split-off energy is given."]}, "run_times": {"this_property": ["r²SCAN+SOC single point with band energies (28 atoms, 40 k-points, with a search for the band edges over many further k-points): 33 s on 16 vCPUs (Intel Xeon)."]}}